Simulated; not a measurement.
{"formula": "Rh3Al", "space_group": "P6_3/mmc", "property": "orbital make-up of the electronic states", "method": {"name": "r²SCAN, with Löwdin's projections of the states", "program": "our DFT code", "known_error": "In our tests on 61 crystals, our DFT code and VASP agreed within 0.05 eV on a centre and 1 point on a share nine times in ten, but another choice of orbitals often changes a share by 10 to 60% of itself, and typically moves a centre by 0.1 eV, or by 0.3 for an early metal's d and 0.7 for a metal's p."}, "notes": ["Our DFT code projects the states on free atoms' orbitals, made orthogonal by Löwdin's method, and our own script averages over energy, so counts and shares are approximate.", "A shell's centre is the mean energy of the middle 80% of its filled states, over all its element's atoms, and its marks are the means around their 10% and 90% points. Its count includes its share of the bonds, so a formally empty shell has one too.", "Energies are from the Fermi level, and states are counted down to −12 eV, or −17 for Al 3p. A shell may have gaps between its marks, so its centre is a mean and needn't be a level. Weight in a distant band can pull a mark far out, and the centre too.", "Densities of states are of both spins, and are converged to about 5%, except beside narrow peaks and in dips. Those at the Fermi level are averaged over about 0.1 eV, so beside a steep edge they take in its tail.", "The rest of the states lies in shells that aren't named, such as most elements' outer s, or in no orbital, as between the atoms. Most metals' empty p shells aren't projected on, so their neighbours' counts and shares take in part of that weight."], "caution": "The crystal's structure or ground state is in some doubt; see the notes after the results.", "structure": {"cell": {"a": 5.4, "c": 4.33}, "sites": [["Rh", "6h", 0.8327, 0.6654, 0.25], ["Al", "2c", "1/3", "2/3", 0.25]], "relaxed_in": "r²SCAN", "starting_structure": "a calculated one from the Open Quantum Materials Database"}, "values": {"filled_shells": {"Rh 4d": {"electrons_per_atom": 8.3, "centre_eV": -2.8, "lower_mark_eV": -5.1, "upper_mark_eV": -0.6}, "Al 3p": {"electrons_per_atom": 2.1, "centre_eV": -3.97, "lower_mark_eV": -6.2, "upper_mark_eV": -1.2}}, "states_at_the_fermi_level_per_eV_per_atom": 0.7, "mean_states_per_eV_per_atom_in_ranges_from_the_fermi_level": {"−1.5 to 0 eV": 1.26, "−0.3 to 0 eV": 0.7, "0 to 0.3 eV": 0.65, "0 to 1.5 eV": 0.63}, "shares_at_the_fermi_level_percent": {"Rh 4d": 78, "Al 3p": 4, "the rest": 18}, "states_at_the_fermi_level_per_eV_per_atom_of_its_element": {"Rh 4d": 0.73, "Al 3p": 0.12}}, "ground_state": {"method": "r²SCAN", "program": "our DFT code", "energy_above_hull_meV_per_atom": 82, "magnetic_order": "none"}, "notes_on_the_results": {"notes": ["Within 1.5 eV of the Fermi level the density of states, per eV and atom and averaged over about 0.1 eV, is highest (1.94) at −0.55 eV. It stays above half of that from −1.43 to −0.28 eV. Within 1.5 eV of the Fermi level it is lowest (0.18) at +1.35 eV.", "The remaining notes are on the crystal's structure and ground state.", "Another structure of this formula, one built by analogy with a form of Rh₃Ga, in space group I4/mmm, lies 15 meV per atom below the crystal."]}, "run_times": {"this_property": ["Our DFT code, r²SCAN single point with density of states (8 atoms, 8×8×8 k-mesh, 2,940-point k-mesh for the density of states): 46 s on 4 vCPUs (Intel Xeon)."]}}